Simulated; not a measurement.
{"formula": "TiP2Se6", "space_group": "R3", "property": "phonon spectrum", "method": {"name": "harmonic phonons by finite displacements in r²SCAN+rVV10", "program": "The DFT code for the forces and phonopy 4.13 for the dynamical matrices, with our own scripts for the force constants, their interpolation and the sums", "known_error": "In our tests of r²SCAN on insulators without moments, the highest optical frequency at Γ, without any longitudinal shift, was typically 1.3% from the measured one (91 crystals) and the entropy at 298 K 1.2% (62), with nine in ten within about 6 and 4%, but one soft polar mode was 30% too low. Those tests had phonopy's usual interpolation, and not this one, which hasn't been tested against measurement. It's least sure for the softest sound waves, which it can make too stiff or too soft, and so for the displacements, above all in layers, chains or molecules."}, "notes": ["The force constants are from frozen waves at 4 distinct wavevectors, on a superlattice that is at least 12 Å across. One further wave was calculated apart, and the interpolation doesn't use it.", "The LO–TO splitting is from Born charges and ε∞ found by perturbation theory with r²SCAN.", "The sums over the modes are given whether or not the crystal survives to each temperature, and leave out anharmonicity and thermal expansion.", "An instability between the calculated wavevectors could be missed, as could a weak one to a uniform strain.", "The Debye temperature is that of a Debye spectrum with the same mean frequency, and can lie far from the usual one, which rests on the sound waves.", "Wavevectors q are in the reciprocal axes of the conventional cell.", "The remaining notes are on the crystal's structure and ground state.", "The gap in r²SCAN+rVV10 is typically 20 to 30% too narrow, by our tests."], "caution": "Some of these results are doubtful; see the notes after them.", "values": {"has_imaginary_modes": false, "highest_frequency_cm-1": 516, "optical_frequencies_at_gamma_cm-1": [69, 69, 78, 86, 107, 107, 127, 127, 139, 147, 147, 164, 164, 171, 216, 246, 246, 260, 336, 430, 430, 435, 435, 514], "frequencies_at_zone_boundary_cm-1": {"q = (0, 0, 3/2)": [23, 23, 44, 68, 68, 75, 85, 102, 102, 128, 128, 137, 148, 148, 165, 165, 167, 217, 246, 246, 264, 343, 430, 430, 436, 436, 516], "q = (0, 1/2, 1)": [37, 53, 67, 74, 84, 88, 94, 103, 107, 109, 116, 134, 141, 147, 159, 173, 176, 210, 245, 252, 267, 312, 436, 439, 441, 449, 514], "q = (1/2, 0, 1/2)": [37, 51, 66, 72, 83, 85, 94, 105, 105, 110, 118, 135, 141, 146, 160, 171, 176, 210, 244, 249, 271, 311, 434, 439, 441, 452, 514]}, "dispersion_cm-1": {"(ζ, 0, 0)": {"ζ = 0": [0, 0, 0, 69, 69, 78, 86, 107, 109, 127, 130, 139, 147, 147, 164, 164, 171, 216, 246, 260, 273, 336, 430, 431, 435, 451, 514], "ζ = 3/4*": [37, 42, 62, 74, 76, 78, 83, 95, 103, 126, 129, 133, 142, 147, 161, 168, 172, 214, 247, 258, 265, 321, 434, 435, 438, 446, 515], "ζ = 3/2": [37, 53, 67, 74, 84, 88, 94, 103, 107, 109, 116, 134, 141, 147, 159, 173, 176, 210, 245, 252, 267, 312, 436, 439, 441, 449, 514]}, "(ζ, ζ, 0)": {"ζ = 0": [0, 0, 0, 69, 69, 78, 86, 107, 109, 127, 130, 139, 147, 147, 164, 164, 171, 216, 246, 260, 273, 336, 430, 431, 435, 451, 514], "ζ = 1/3*": [54, 60, 72, 74, 81, 87, 88, 95, 99, 120, 123, 126, 141, 146, 157, 176, 179, 209, 243, 256, 262, 312, 434, 441, 444, 447, 514], "ζ = 1/2": [37, 53, 67, 74, 84, 88, 94, 103, 107, 109, 116, 134, 141, 147, 159, 173, 176, 210, 245, 252, 267, 312, 436, 439, 441, 449, 514]}, "(0, 0, ζ)": {"ζ = 0": [0, 0, 0, 69, 69, 78, 86, 107, 107, 127, 127, 140, 147, 147, 164, 164, 171, 216, 246, 246, 265, 344, 430, 430, 435, 435, 514], "ζ = 3/4*": [17, 18, 30, 69, 69, 76, 86, 104, 104, 128, 128, 138, 147, 147, 164, 165, 169, 217, 246, 246, 264, 343, 430, 430, 435, 436, 515], "ζ = 3/2": [23, 23, 44, 68, 68, 75, 85, 102, 102, 128, 128, 137, 148, 148, 165, 165, 167, 217, 246, 246, 264, 343, 430, 430, 436, 436, 516]}}, "density_of_states": {"bin_width_cm-1": 40, "percent_of_modes": [3, 14, 19, 18, 9, 4, 11, 3, 1, 0, 8, 6, 4]}, "mean_frequency_cm-1": 200, "mean_frequency_by_element_cm-1": {"Ti": 229, "P": 375, "Se": 137}, "debye_temperature_of_the_mean_frequency_K": 384, "widest_gap_cm-1": 86, "branch_groups": [{"branches": 14, "range_cm-1": [0, 148], "kinetic_energy_percent": {"Se": 88}}, {"branches": 3, "range_cm-1": [157, 179], "kinetic_energy_percent": {"Se": 95}}, {"branches": 1, "range_cm-1": [209, 217], "kinetic_energy_percent": {"Se": 98}}, {"branches": 3, "range_cm-1": [243, 273], "kinetic_energy_percent": {"Ti": 67, "Se": 29}}, {"branches": 1, "range_cm-1": [311, 344], "kinetic_energy_percent": {"P": 50, "Se": 31, "Ti": 19}}, {"branches": 4, "range_cm-1": [430, 452], "kinetic_energy_percent": {"P": 81, "Se": 16}}, {"branches": 1, "range_cm-1": [514, 516], "kinetic_energy_percent": {"P": 98}}], "zero_point_energy_meV_per_atom": 37.3, "vibrational_free_energy_meV_per_atom": {"50 K": 36, "100 K": 32, "200 K": 12, "298 K": -17, "600 K": -150, "1000 K": -384}, "vibrational_entropy_J_per_K_mol_atoms": {"50 K": 4.6, "100 K": 12.4, "200 K": 24.7, "298 K": 33.2, "600 K": 49.7, "1000 K": 62.2}, "isochoric_heat_capacity_J_per_K_mol_atoms": {"50 K": 8.0, "100 K": 14.6, "200 K": 20.4, "298 K": 22.5, "600 K": 24.3, "1000 K": 24.7}, "isochoric_specific_heat_at_298_K_J_per_g_K": 0.347, "mean_on_site_force_constant_N_per_m": {"Ti": 167, "P": 293, "Se": 121}, "rms_displacement_along_one_axis_at_298_K_Å": {"Ti": 0.105, "P": 0.102, "Se": 0.116}, "rms_displacement_along_one_axis_at_0_K_Å": {"Ti": 0.046, "P": 0.047, "Se": 0.046}, "rms_displacement_by_axis_at_298_K_Å": {"Ti": {"c": 0.124, "perpendicular to c": 0.094}, "P": {"c": 0.111, "perpendicular to c": 0.097}, "Se": {"c": 0.125, "perpendicular to c": 0.112}}}, "structure": {"cell": {"a": 6.348, "c": 19.896}, "sites": [["Ti", "3a", 0, 0, 0], ["P", "3a", 0, 0, 0.2775], ["P", "3a", 0, 0, 0.3873], ["Se", "9b", 0.0178, 0.3722, 0.7506], ["Se", "9b", 0.0202, 0.6453, 0.5817]], "relaxed_in": "r²SCAN+rVV10", "starting_structure": "a calculated one from the Alexandria database"}, "ground_state": {"method": "r²SCAN+rVV10", "program": "dft", "energy_above_hull_meV_per_atom": 0, "magnetic_order": "none"}, "notes_on_the_results": {"notes": ["For the interpolation, each force constant, apart from the dipoles' part, which is summed by Ewald's method, is shared among its pair's periodic images, with weights that fall as the seventh power of their distance, and the shares are then adjusted to meet Born and Huang's conditions of rotational invariance and zero stress. That leaves the modes at the superlattice's own wavevectors as they were calculated.", "Calculated apart, the lowest mode is 12 cm⁻¹ at q = (1/8, 0, 1/8), where the interpolation gives 13.", "The optical frequencies at Γ are without the shift of the longitudinal modes, which takes none above the highest.", "The zone's boundary is listed only where a wave doubles the cell. The softest mode there has 80% of its kinetic energy on Se and 11% on P, and moves the atoms mostly perpendicular to c.", "The displacements are rough, since they rest on long waves that slide layers, chains or molecules past one another.", "The dispersion's lines are in the reciprocal axes of the conventional cell, and run from Γ up to the wave that doubles the primitive cell. A point with * is interpolated, which is least sure for the lowest branches, and can make a real mode imaginary, or an imaginary one real. At ζ = 0 the longitudinal modes have their shift for that direction."]}, "run_times": {"this_property": ["r²SCAN+rVV10 single point, 2 runs (9 atoms): 19 s (128 k-points) and 48 s (160 k-points) on 4 vCPUs (AMD EPYC).", "r²SCAN+rVV10 single point, 108 runs: from 10 s (9 atoms, 128 k-points) to 2.0 min (72 atoms, 20 k-points) on 16 vCPUs (AMD EPYC), summing to 72 min.", "r²SCAN DFPT permittivity and Born charges with their ground state (9 atoms, 100 k-points, further k-points of its own for the field's response): 24 s on 16 vCPUs (AMD EPYC).", "phonopy, phonon spectrum and thermal properties from given force constants (9 atoms): 4 s on 4 vCPUs (AMD EPYC).", "phonopy, phonon spectrum and thermal properties from given force constants (9 atoms): 19 s on 1 vCPU (Intel Xeon).", "phonopy, phonon density of states from given force constants (9 atoms): 7 s on 1 vCPU (Intel Xeon).", "phonopy, phonon dispersion from given force constants (9 atoms): 1 s on 1 vCPU (Intel Xeon).", "Together these used 19 vCPU-hours."]}}